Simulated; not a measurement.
{"formula": "ZrF", "space_group": "R-3m", "property": "Bader charges", "method": {"name": "r²SCAN+rVV10, with Bader's analysis of the density", "program": "our DFT code", "known_error": "In our tests on over 100 crystals, our DFT code's and VASP's mean charges of an element differed by 0.01 e in the median, and by about 0.3 e at most, in perchlorates, where our DFT code's match a calculation with all the electrons."}, "notes": ["A Bader charge is not an oxidation state: in a salt it's usually smaller, and in an alloy it also counts how the atoms share the space.", "Our own script averages the atoms' charges, and gives any maximum of the density on a bond between two like atoms of a non-metal or metalloid to those atoms.", "Electrons between the atoms, as in an electride, count as an atom's unless the density has a maximum there."], "structure": {"cell": {"a": 3.263, "c": 21.274}, "sites": [["Zr", "6c", 0, 0, 0.1107], ["F", "6c", 0, 0, 0.3842]], "relaxed_in": "r²SCAN+rVV10", "starting_structure": "a calculated one from the Alexandria database"}, "values": {"mean_charges_e": {"Zr": 0.82, "F": -0.82}, "mean_basin_volumes_Å3": {"Zr": 18.7, "F": 13.9}}, "ground_state": {"method": "r²SCAN+rVV10", "program": "our DFT code", "energy_above_hull_meV_per_atom": 64, "magnetic_order": "none"}, "notes_on_the_results": {"notes": ["The remaining notes are on the crystal's structure and ground state.", "Another structure of this formula, one from Alexandria in space group R-3m too but with its atoms arranged differently, lies 17 meV per atom below the crystal."]}, "run_times": {"this_property": ["Our DFT code, r²SCAN+rVV10 single point with Bader charges (4 atoms, 3,200 k-points): 19 s on 4 vCPUs (AMD EPYC)."]}}